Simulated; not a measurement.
{"formula": "SrLaBi2S6", "space_group": "P2_1/c", "property": "effective masses", "method": {"name": "r²SCAN+rVV10 without spin–orbit coupling or phonons, as the bare bands' conductivity masses, averaged over each edge's carriers at 300 K", "program": "The DFT code and BoltzTraP2 26.3.1", "known_error": "Without spin–orbit coupling, masses in compounds of Tl, Pb, Bi, Po or At can be far off, and in our tests on two lead chalcogenides were about four times the measured ones or more."}, "notes": ["A carrier's mass is the harmonic mean over directions.", "The distance to the next band is the least at one k-point, among the states within 0.1 eV of the edge.", "Spin–orbit coupling on its heavy atoms can change the masses markedly.", "Coordinates of k are in the reciprocal axes of the conventional cell.", "The remaining notes are on the crystal's structure and ground state.", "Without spin–orbit coupling, the gap in r²SCAN+rVV10 of a compound of Pb, Bi or Po can be far wider than the real one, as it is in PbTe and Bi₂Te₃.", "With spin–orbit coupling a gap in r²SCAN+rVV10 is usually too narrow, so it needn't be nearer the real one than the gap without."], "caution": "The crystal's structure or ground state is in some doubt; see the notes after the results.", "values": {"electron_mass_mₑ": 0.51, "electron_masses_by_direction_mₑ": {"at 6° from the normal to the bc plane": 0.19, "at 6° from c": 1.7, "along b": 18}, "electron_density_of_states_mass_mₑ": 1.7, "effective_density_of_conduction_states_at_300_K_per_cm3": 5.6e+19, "conduction_bottom_at": "zone-boundary point k = (0, 0, 0.5)", "distance_to_the_next_conduction_band_eV": 0.0, "hole_mass_mₑ": 1.2, "hole_masses_by_direction_mₑ": {"at 32° from [10−1]": 0.52, "at 29° from [101]": 1.8, "along b": 11}, "hole_density_of_states_mass_mₑ": 2.2, "effective_density_of_valence_states_at_300_K_per_cm3": 8e+19, "valence_top_at": "near k = (0.5, 0.39, 0)", "distance_to_the_next_valence_band_eV": 0.0}, "structure": {"cell": {"a": 4.177, "b": 14.772, "c": 16.105, "beta": 92.93}, "sites": [["Sr", "4e", 0.2079, 0.2216, 0.328], ["La", "4e", 0.1857, 0.1254, 0.5914], ["Bi", "4e", 0.2531, 0.6284, 0.4704], ["Bi", "4e", 0.2805, 0.5158, 0.7009], ["S", "4e", 0.1561, 0.5428, 0.2008], ["S", "4e", 0.1864, 0.085, 0.9102], ["S", "4e", 0.2342, 0.1749, 0.1331], ["S", "4e", 0.2866, 0.7093, 0.0288], ["S", "4e", 0.2997, 0.6717, 0.7779], ["S", "4e", 0.3431, 0.0118, 0.4473]], "relaxed_in": "r²SCAN+rVV10", "starting_structure": "a guess, made by putting other elements into another crystal's structure, and relaxing or resizing it with learned potentials"}, "ground_state": {"method": "r²SCAN+rVV10", "program": "dft", "energy_above_hull_meV_per_atom": 0, "magnetic_order": "none"}, "notes_on_the_results": {"notes": ["Two bands meet at the conduction bottom, to within 5 meV.", "The remaining notes are on the crystal's structure and ground state.", "The ground state's band edges weren't searched for again with spin–orbit coupling, so its gap with that may be too wide."]}, "run_times": {"this_property": ["r²SCAN+rVV10 single point with band energies, 7 runs (40 atoms, 28 k-points): from 17 s (bands at 2 k-points) to 2.3 min (bands at 320 k-points) on 16 vCPUs (AMD EPYC), summing to 11 min.", "BoltzTraP2, band interpolation and Boltzmann transport (40 atoms, 6 bands, 632 irreducible k-points): 8 s on 4 vCPUs (AMD EPYC).", "Together these used 2.8 vCPU-hours."]}}